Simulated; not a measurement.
{"material": "monolayer SnO on Sn(100)", "family": "contacts to monolayer semiconductors", "design": {"channel": "SnO", "contact": "Sn", "face": null}, "system": "monolayer SnO on Sn(100)", "channel": "SnO", "contact": "Sn", "contact_structure": "white tin", "contact_face": "(100)", "method": "One unstrained sheet on a slab of the contact, relaxed in r²SCAN+rVV10 by our DFT code, with 0.1 eV of Gaussian smearing, from a structure that the learned potential PET-MAD had chosen and relaxed. The free sheet's HSE06 band edges, with spin–orbit shifts from r²SCAN in VASP, are placed by the electrostatic potential at the sheet's innermost atoms. The values are the cells' weighted mean.", "check_against_measurements": {"summary": "Against published spectra of 18 monolayers on clean conductors (such as those of Bruix et al.), hole barriers were 0.20 eV off (root mean square, and 0.64 at worst), and the change from one channel to another 0.13 eV off, while three monolayer transistors' electron barriers (Xing et al. and Liu et al.) were 0.16 to 0.63 eV under the calculated ones. The change from one contact to another is much less sure: in those spectra it was 0.23 eV off, no better than predicting no change (0.20), and in devices, mostly of thicker flakes that were calculated as one sheet, it was 0.34 eV off against 0.42, a gain that rests on one laboratory's series, with only 5 of 14 large calculated changes measured at half their size or more. One more measured contact gave no result, as its relaxation didn't settle. A later comparison, with one spectrum each of MoSSe, WSSe, PtTe₂, phosphorene, arsenene and PbI₂ (such as that of Sakano et al.), was worse: their hole barriers were 0.38 eV off (0.73 for phosphorene), and a change of channel 0.41 eV, against 0.73 for predicting none. Beyond those, only the dichalcogenides of Mo and W, PtSe₂, InSe and GaSe were compared. The other properties, the metallic compounds and most of the other contacts weren't.", "properties": {"electron barrier": {"bar": "missed, with an error of 0.23 eV in a change of contact in spectra, against 0.20 for predicting no change, though it met the bar in devices and, over all the spectra, for a change of channel", "least_change_taken_as_resolved": "0.45 eV"}, "hole barrier": {"bar": "missed, with an error of 0.23 eV in a change of contact in spectra, against 0.20 for predicting no change, though it met the bar in devices and, over all the spectra, for a change of channel", "least_change_taken_as_resolved": "0.45 eV"}}, "failed": {"a barrier's change between two contacts, against spectra": "an error in a change of 0.23 eV, against a bar of 0.40 and 0.20 for predicting no change, though it beat that against devices"}}, "limits": "This is an ideal, clean and static contact to an undoped sheet, unlike a metal that is evaporated straight onto one. The free sheet's edges are moved rigidly, which leaves out the contact's screening of the gap and the mixing of their states. Barriers read from transistors can be far lower. Only pure Fe, Co and Ni have spin, and no charge density wave is looked for, though a contact's free top layer can relax into one. The sheet can shift one thin slab's work function by up to about 0.3 eV.", "definitions": "The electron barrier is the sheet's conduction edge less the Fermi level, and the hole barrier the Fermi level less its valence edge. The spacing is between the two facing planes of atoms. The work of separation parts the two without letting either relax.", "free_sheet": {"structure": "litharge type", "lattice_A": [3.755, 3.755], "ionisation_energy_eV": 6.131, "electron_affinity_eV": 2.143}, "values": {"electron_barrier_eV": 1.749, "hole_barrier_eV": 2.24, "work_function_of_slab_underside_eV": 4.169, "vacuum_level_change_on_adding_sheet_eV": -0.223, "rigid_work_of_separation_J_per_m2": 0.364, "spacing_between_outer_planes_A": 3.168}, "cells": [{"contact_thickness": "4 planes", "contact_strains": [0.0127, -0.034], "area_A2": 126.89, "weight": 0.5, "values": {"electron_barrier_eV": 1.801, "hole_barrier_eV": 2.187, "work_function_of_slab_underside_eV": 4.172, "vacuum_level_change_on_adding_sheet_eV": -0.181, "rigid_work_of_separation_J_per_m2": 0.364, "spacing_between_outer_planes_A": 3.276}, "largest_force_eV_per_A": 0.021, "structure_from_learned_potential": {"cell_A": [[-11.265, 0.0, 0.0], [-3.755, -11.265, 0.0], [0.0, 0.0, 28.436]], "symbols": ["Sn", "Sn", "O", "O", "Sn", "Sn", "O", "O", "Sn", "Sn", "O", "O", "Sn", "Sn", "O", "O", "Sn", "Sn", "O", "O", "Sn", "Sn", "O", "O", "Sn", "Sn", "O", "O", "Sn", "Sn", "O", "O", "Sn", "Sn", "O", "O", "Sn", "Sn", "Sn", "Sn", "Sn", "Sn", "Sn", "Sn", "Sn", "Sn", "Sn", "Sn", "Sn", "Sn", "Sn", "Sn", "Sn", "Sn", "Sn", "Sn", "Sn", "Sn", "Sn", "Sn", "Sn", "Sn", "Sn", "Sn", "Sn", "Sn", "Sn", "Sn", "Sn", "Sn", "Sn", "Sn", "Sn", "Sn", "Sn", "Sn", "Sn", "Sn", "Sn", "Sn", "Sn", "Sn", "Sn", "Sn", "Sn", "Sn", "Sn", "Sn", "Sn", "Sn", "Sn", "Sn"], "positions_A": [[-12.223, -9.012, 21.413], [-10.334, -7.161, 19.048], [-12.2, -7.121, 20.241], [-10.338, -9.021, 20.234], [-12.208, -5.274, 21.424], [-10.357, -3.43, 19.065], [-12.197, -3.411, 20.204], [-10.311, -5.251, 20.221], [-8.438, -9.034, 21.403], [-6.575, -7.188, 19.004], [-8.437, -7.15, 20.226], [-6.57, -9.059, 20.209], [-8.422, -5.272, 21.355], [-6.527, -3.364, 19.102], [-8.437, -3.401, 20.091], [-6.563, -5.245, 20.133], [-8.474, -1.534, 21.371], [-6.583, 0.374, 19.057], [-8.465, 0.351, 20.259], [-6.587, -1.528, 20.228], [-4.688, -9.037, 21.384], [-2.821, -7.121, 19.042], [-4.719, -7.151, 20.213], [-2.81, -9.004, 20.198], [-4.722, -5.298, 21.408], [-2.831, -3.396, 19.067], [-4.718, -3.375, 20.258], [-2.84, -5.254, 20.289], [-4.693, -1.493, 21.436], [-2.812, 0.329, 19.04], [-4.713, 0.349, 20.228], [-2.814, -1.528, 20.284], [-0.914, -1.513, 21.392], [0.959, 0.377, 19.013], [-0.906, 0.343, 20.203], [0.944, -1.566, 20.147], [-12.2, -6.167, 15.639], [-8.871, -1.421, 15.652], [-9.468, -7.841, 15.69], [-6.313, -3.022, 16.137], [-6.823, -9.458, 15.679], [-3.662, -4.571, 15.642], [-0.361, 0.229, 15.657], [-11.097, -10.236, 15.71], [-7.927, -5.402, 15.648], [-4.636, -0.648, 15.664], [-5.186, -7.051, 15.674], [-1.919, -2.23, 15.675], [-13.739, -8.632, 15.698], [-10.525, -3.793, 16.032], [-12.071, -9.655, 12.877], [-8.852, -4.827, 12.877], [-9.388, -11.264, 12.877], [-6.17, -6.436, 12.877], [-2.952, -1.609, 12.877], [-3.488, -8.046, 12.877], [-11.534, -3.218, 12.877], [-7.913, -2.01, 12.876], [-8.45, -8.447, 12.876], [-5.231, -3.62, 12.876], [-5.767, -10.057, 12.876], [-2.549, -5.229, 12.876], [-10.595, -0.401, 12.876], [-11.132, -6.838, 12.876], [-8.585, -1.608, 9.909], [-9.122, -8.045, 9.909], [-5.903, -3.217, 9.909], [-6.44, -9.654, 9.909], [-3.221, -4.826, 9.909], [-3.758, -11.264, 9.909], [-11.804, -6.436, 9.909], [-8.183, -5.228, 9.909], [-4.964, -0.401, 9.909], [-5.501, -6.838, 9.909], [-2.282, -2.01, 9.909], [-2.818, -8.447, 9.909], [-10.865, -3.619, 9.909], [-11.401, -10.056, 9.909], [-8.855, -4.826, 7.001], [-9.391, -11.263, 7.001], [-6.173, -6.435, 7.001], [-2.954, -1.608, 7.001], [-3.491, -8.044, 7.001], [-11.537, -3.217, 7.001], [-12.073, -9.654, 7.001], [-8.452, -8.446, 7.0], [-5.234, -3.619, 7.0], [-5.77, -10.056, 7.0], [-2.552, -5.228, 7.0], [-10.598, -0.4, 7.0], [-11.134, -6.837, 7.0], [-7.916, -2.009, 7.0]]}, "structure_after_dft": {"cell_A": [[-11.265, 0.0, 0.0], [-3.755, -11.265, 0.0], [0.0, 0.0, 28.436]], "symbols": ["Sn", "Sn", "O", "O", "Sn", "Sn", "O", "O", "Sn", "Sn", "O", "O", "Sn", "Sn", "O", "O", "Sn", "Sn", "O", "O", "Sn", "Sn", "O", "O", "Sn", "Sn", "O", "O", "Sn", "Sn", "O", "O", "Sn", "Sn", "O", "O", "Sn", "Sn", "Sn", "Sn", "Sn", "Sn", "Sn", "Sn", "Sn", "Sn", "Sn", "Sn", "Sn", "Sn", "Sn", "Sn", "Sn", "Sn", "Sn", "Sn", "Sn", "Sn", "Sn", "Sn", "Sn", "Sn", "Sn", "Sn", "Sn", "Sn", "Sn", "Sn", "Sn", "Sn", "Sn", "Sn", "Sn", "Sn", "Sn", "Sn", "Sn", "Sn", "Sn", "Sn", "Sn", "Sn", "Sn", "Sn", "Sn", "Sn", "Sn", "Sn", "Sn", "Sn", "Sn", "Sn"], "positions_A": [[-12.206, -9.012, 21.375], [-10.323, -7.146, 19.024], [-12.203, -7.136, 20.205], [-10.329, -9.028, 20.199], [-12.196, -5.278, 21.402], [-10.326, -3.394, 19.067], [-12.196, -3.396, 20.229], [-10.318, -5.267, 20.212], [-8.452, -9.036, 21.38], [-6.593, -7.153, 19.031], [-8.45, -7.152, 20.23], [-6.575, -9.036, 20.198], [-8.451, -5.279, 21.394], [-6.576, -3.387, 19.068], [-8.453, -3.389, 20.225], [-6.584, -5.268, 20.203], [-8.454, -1.505, 21.397], [-6.575, 0.356, 19.028], [-8.458, 0.364, 20.225], [-6.582, -1.515, 20.227], [-4.696, -9.02, 21.368], [-2.82, -7.117, 19.032], [-4.709, -7.142, 20.196], [-2.819, -9.01, 20.192], [-4.712, -5.282, 21.4], [-2.822, -3.392, 19.07], [-4.708, -3.39, 20.239], [-2.822, -5.265, 20.269], [-4.704, -1.508, 21.41], [-2.818, 0.336, 19.041], [-4.696, 0.352, 20.212], [-2.816, -1.52, 20.269], [-0.929, -1.507, 21.401], [0.949, 0.367, 19.038], [-0.929, 0.359, 20.206], [0.94, -1.518, 20.206], [-11.781, -6.438, 15.751], [-8.537, -1.617, 15.759], [-9.102, -8.09, 15.797], [-5.914, -3.262, 15.775], [-6.447, -9.676, 15.759], [-3.202, -4.855, 15.788], [-0.018, -0.012, 15.746], [-11.422, -10.002, 15.796], [-8.231, -5.208, 15.762], [-4.999, -0.39, 15.754], [-5.493, -6.82, 15.745], [-2.314, -1.979, 15.785], [-14.083, -8.421, 15.761], [-10.854, -3.568, 15.78], [-12.071, -9.655, 12.863], [-8.852, -4.827, 12.863], [-9.388, -11.264, 12.863], [-6.17, -6.436, 12.863], [-2.952, -1.609, 12.863], [-3.488, -8.046, 12.863], [-11.534, -3.218, 12.863], [-7.913, -2.01, 12.862], [-8.45, -8.447, 12.862], [-5.231, -3.62, 12.862], [-5.767, -10.057, 12.862], [-2.549, -5.229, 12.862], [-10.595, -0.401, 12.862], [-11.132, -6.838, 12.862], [-8.585, -1.608, 9.891], [-9.122, -8.045, 9.891], [-5.903, -3.217, 9.891], [-6.44, -9.654, 9.891], [-3.221, -4.826, 9.891], [-3.758, -11.264, 9.891], [-11.804, -6.436, 9.891], [-8.183, -5.228, 9.891], [-4.964, -0.401, 9.891], [-5.501, -6.838, 9.891], [-2.282, -2.01, 9.891], [-2.818, -8.447, 9.891], [-10.865, -3.619, 9.891], [-11.401, -10.056, 9.891], [-8.855, -4.826, 6.993], [-9.391, -11.263, 6.993], [-6.173, -6.435, 6.993], [-2.954, -1.608, 6.993], [-3.491, -8.044, 6.993], [-11.537, -3.217, 6.993], [-12.073, -9.654, 6.993], [-8.452, -8.446, 6.993], [-5.234, -3.619, 6.993], [-5.77, -10.056, 6.993], [-2.552, -5.228, 6.993], [-10.598, -0.4, 6.993], [-11.134, -6.837, 6.993], [-7.916, -2.009, 6.993]]}}, {"contact_thickness": "5 planes", "contact_strains": [0.0127, -0.034], "area_A2": 126.89, "weight": 0.5, "values": {"electron_barrier_eV": 1.696, "hole_barrier_eV": 2.292, "work_function_of_slab_underside_eV": 4.167, "vacuum_level_change_on_adding_sheet_eV": -0.266, "rigid_work_of_separation_J_per_m2": 0.365, "spacing_between_outer_planes_A": 3.061}, "largest_force_eV_per_A": 0.028, "structure_from_learned_potential": {"cell_A": [[-11.265, 0.0, 0.0], [-3.755, -11.265, 0.0], [0.0, 0.0, 31.377]], "symbols": ["Sn", "Sn", "O", "O", "Sn", "Sn", "O", "O", "Sn", "Sn", "O", "O", "Sn", "Sn", "O", "O", "Sn", "Sn", "O", "O", "Sn", "Sn", "O", "O", "Sn", "Sn", "O", "O", "Sn", "Sn", "O", "O", "Sn", "Sn", "O", "O", "Sn", "Sn", "Sn", "Sn", "Sn", "Sn", "Sn", "Sn", "Sn", "Sn", "Sn", "Sn", "Sn", "Sn", "Sn", "Sn", "Sn", "Sn", "Sn", "Sn", "Sn", "Sn", "Sn", "Sn", "Sn", "Sn", "Sn", "Sn", "Sn", "Sn", "Sn", "Sn", "Sn", "Sn", "Sn", "Sn", "Sn", "Sn", "Sn", "Sn", "Sn", "Sn", "Sn", "Sn", "Sn", "Sn", "Sn", "Sn", "Sn", "Sn", "Sn", "Sn", "Sn", "Sn", "Sn", "Sn", "Sn", "Sn", "Sn", "Sn", "Sn", "Sn", "Sn", "Sn", "Sn", "Sn", "Sn", "Sn", "Sn", "Sn"], "positions_A": [[-15.948, -12.788, 24.325], [-14.071, -10.894, 21.955], [-15.934, -10.926, 23.142], [-14.093, -12.843, 23.081], [-15.965, -9.047, 24.328], [-14.098, -7.126, 21.99], [-15.999, -7.161, 23.157], [-14.084, -9.006, 23.14], [-12.253, -12.81, 24.319], [-10.356, -10.906, 22.002], [-12.239, -10.926, 23.21], [-10.356, -12.8, 23.19], [-12.236, -9.019, 24.357], [-10.347, -7.17, 21.991], [-12.208, -7.126, 23.184], [-10.355, -9.035, 23.174], [-12.216, -5.281, 24.37], [-10.369, -3.442, 22.002], [-12.212, -3.428, 23.14], [-10.318, -5.261, 23.164], [-8.451, -12.762, 24.377], [-6.576, -10.937, 21.975], [-8.479, -10.926, 23.158], [-6.577, -12.799, 23.206], [-8.453, -9.049, 24.344], [-6.588, -7.197, 21.95], [-8.45, -7.163, 23.172], [-6.584, -9.07, 23.155], [-8.435, -5.284, 24.301], [-6.54, -3.368, 22.058], [-8.451, -3.408, 23.038], [-6.578, -5.254, 23.075], [-4.737, -5.31, 24.357], [-2.846, -3.415, 22.009], [-4.729, -3.384, 23.21], [-2.855, -5.268, 23.246], [-12.198, -6.173, 18.587], [-8.863, -1.43, 18.601], [-9.468, -7.846, 18.646], [-6.314, -3.029, 19.105], [-6.827, -9.459, 18.629], [-3.666, -4.571, 18.58], [-0.359, 0.228, 18.6], [-11.14, -10.213, 18.673], [-7.97, -5.38, 18.611], [-4.676, -0.624, 18.625], [-5.221, -7.031, 18.629], [-1.967, -2.201, 18.638], [-13.775, -8.609, 18.655], [-10.567, -3.77, 18.965], [-12.071, -9.655, 15.824], [-8.852, -4.827, 15.824], [-9.388, -11.264, 15.824], [-6.17, -6.436, 15.824], [-2.952, -1.609, 15.824], [-3.488, -8.046, 15.824], [-11.534, -3.218, 15.824], [-7.913, -2.01, 15.824], [-8.45, -8.447, 15.824], [-5.231, -3.62, 15.824], [-5.767, -10.057, 15.824], [-2.549, -5.229, 15.824], [-10.595, -0.401, 15.824], [-11.132, -6.838, 15.824], [-8.585, -1.608, 12.861], [-9.122, -8.045, 12.861], [-5.903, -3.217, 12.861], [-6.44, -9.654, 12.861], [-3.221, -4.826, 12.861], [-3.758, -11.264, 12.861], [-11.804, -6.436, 12.861], [-8.183, -5.228, 12.861], [-4.964, -0.401, 12.861], [-5.501, -6.838, 12.861], [-2.282, -2.01, 12.861], [-2.818, -8.447, 12.861], [-10.865, -3.619, 12.861], [-11.401, -10.056, 12.861], [-8.855, -4.826, 9.911], [-9.391, -11.263, 9.911], [-6.173, -6.435, 9.911], [-2.954, -1.608, 9.911], [-3.491, -8.044, 9.911], [-11.537, -3.217, 9.911], [-12.073, -9.654, 9.911], [-8.452, -8.446, 9.91], [-5.234, -3.619, 9.91], [-5.77, -10.056, 9.91], [-2.552, -5.228, 9.91], [-10.598, -0.4, 9.91], [-11.134, -6.837, 9.91], [-7.916, -2.009, 9.91], [-9.124, -8.044, 7.001], [-5.906, -3.216, 7.001], [-6.442, -9.653, 7.001], [-3.224, -4.825, 7.001], [-3.76, -11.262, 7.001], [-11.806, -6.435, 7.001], [-8.588, -1.607, 7.001], [-4.967, -0.4, 7.0], [-5.503, -6.836, 7.0], [-2.285, -2.009, 7.0], [-2.821, -8.446, 7.0], [-10.867, -3.618, 7.0], [-11.404, -10.055, 7.0], [-8.185, -5.227, 7.0]]}, "structure_after_dft": {"cell_A": [[-11.265, 0.0, 0.0], [-3.755, -11.265, 0.0], [0.0, 0.0, 31.377]], "symbols": ["Sn", "Sn", "O", "O", "Sn", "Sn", "O", "O", "Sn", "Sn", "O", "O", "Sn", "Sn", "O", "O", "Sn", "Sn", "O", "O", "Sn", "Sn", "O", "O", "Sn", "Sn", "O", "O", "Sn", "Sn", "O", "O", "Sn", "Sn", "O", "O", "Sn", "Sn", "Sn", "Sn", "Sn", "Sn", "Sn", "Sn", "Sn", "Sn", "Sn", "Sn", "Sn", "Sn", "Sn", "Sn", "Sn", "Sn", "Sn", "Sn", "Sn", "Sn", "Sn", "Sn", "Sn", "Sn", "Sn", "Sn", "Sn", "Sn", "Sn", "Sn", "Sn", "Sn", "Sn", "Sn", "Sn", "Sn", "Sn", "Sn", "Sn", "Sn", "Sn", "Sn", "Sn", "Sn", "Sn", "Sn", "Sn", "Sn", "Sn", "Sn", "Sn", "Sn", "Sn", "Sn", "Sn", "Sn", "Sn", "Sn", "Sn", "Sn", "Sn", "Sn", "Sn", "Sn", "Sn", "Sn", "Sn", "Sn"], "positions_A": [[-15.954, -12.795, 24.218], [-14.099, -10.898, 21.859], [-15.961, -10.922, 23.041], [-14.098, -12.801, 22.988], [-15.979, -9.031, 24.194], [-14.101, -7.122, 21.855], [-15.992, -7.152, 23.023], [-14.101, -9.022, 23.018], [-12.221, -12.784, 24.172], [-10.341, -10.923, 21.798], [-12.232, -10.916, 23.01], [-10.355, -12.798, 22.998], [-12.206, -9.03, 24.17], [-10.33, -7.172, 21.799], [-12.207, -7.156, 23.006], [-10.34, -9.049, 22.975], [-12.19, -5.303, 24.206], [-10.346, -3.408, 21.864], [-12.201, -3.418, 23.036], [-10.326, -5.283, 22.978], [-8.488, -12.788, 24.212], [-6.583, -10.954, 21.86], [-8.468, -10.933, 23.016], [-6.581, -12.81, 23.108], [-8.477, -9.056, 24.179], [-6.604, -7.178, 21.845], [-8.464, -7.167, 23.031], [-6.59, -9.054, 23.019], [-8.47, -5.291, 24.173], [-6.587, -3.404, 21.858], [-8.472, -3.401, 22.987], [-6.602, -5.275, 22.99], [-4.737, -5.289, 24.213], [-2.832, -3.411, 21.895], [-4.724, -3.405, 23.036], [-2.832, -5.277, 23.114], [-11.762, -6.48, 18.785], [-8.486, -1.65, 18.807], [-9.042, -8.139, 18.862], [-5.871, -3.271, 18.777], [-6.378, -9.677, 18.741], [-3.15, -4.879, 18.809], [0.013, -0.057, 18.742], [-11.483, -9.964, 18.832], [-8.271, -5.189, 18.805], [-5.011, -0.356, 18.796], [-5.516, -6.775, 18.742], [-2.358, -1.954, 18.81], [-14.14, -8.425, 18.741], [-10.89, -3.567, 18.777], [-12.071, -9.655, 15.847], [-8.852, -4.827, 15.847], [-9.388, -11.264, 15.847], [-6.17, -6.436, 15.847], [-2.952, -1.609, 15.847], [-3.488, -8.046, 15.847], [-11.534, -3.218, 15.847], [-7.913, -2.01, 15.846], [-8.45, -8.447, 15.846], [-5.231, -3.62, 15.846], [-5.767, -10.057, 15.846], [-2.549, -5.229, 15.846], [-10.595, -0.401, 15.846], [-11.132, -6.838, 15.846], [-8.585, -1.608, 12.935], [-9.122, -8.045, 12.935], [-5.903, -3.217, 12.935], [-6.44, -9.654, 12.935], [-3.221, -4.826, 12.935], [-3.758, -11.264, 12.935], [-11.804, -6.436, 12.935], [-8.183, -5.228, 12.934], [-4.964, -0.401, 12.934], [-5.501, -6.838, 12.934], [-2.282, -2.01, 12.934], [-2.818, -8.447, 12.934], [-10.865, -3.619, 12.934], [-11.401, -10.056, 12.934], [-8.855, -4.826, 9.986], [-9.391, -11.263, 9.986], [-6.173, -6.435, 9.986], [-2.954, -1.608, 9.986], [-3.491, -8.044, 9.986], [-11.537, -3.217, 9.986], [-12.073, -9.654, 9.986], [-8.452, -8.446, 9.986], [-5.234, -3.619, 9.986], [-5.77, -10.056, 9.986], [-2.552, -5.228, 9.986], [-10.598, -0.4, 9.986], [-11.134, -6.837, 9.986], [-7.916, -2.009, 9.986], [-9.124, -8.044, 7.086], [-5.906, -3.216, 7.086], [-6.442, -9.653, 7.086], [-3.224, -4.825, 7.086], [-3.76, -11.262, 7.086], [-11.806, -6.435, 7.086], [-8.588, -1.607, 7.086], [-4.967, -0.4, 7.085], [-5.503, -6.836, 7.085], [-2.285, -2.009, 7.085], [-2.821, -8.446, 7.085], [-10.867, -3.618, 7.085], [-11.404, -10.055, 7.085], [-8.185, -5.227, 7.085]]}}], "run_times": ["starting structure from the learned potential PET-MAD, 2 runs (92 to 106 atoms): 58 to 60 s each on 16 vCPUs (Intel Xeon).", "r²SCAN+rVV10 relaxation in our DFT code (92 atoms): 2,261 s on 16 vCPUs (AMD EPYC).", "r²SCAN+rVV10 single point in our DFT code, 2 runs (92 to 106 atoms): 122 to 266 s each on 60 vCPUs (AMD EPYC, Intel Xeon).", "r²SCAN+rVV10 single points on the whole and its two parts in our DFT code (92 atoms): 244 s on 16 vCPUs (Intel Xeon).", "r²SCAN+rVV10 relaxation in our DFT code (106 atoms): 970 s on 60 vCPUs (AMD EPYC).", "r²SCAN+rVV10 single points on the whole and its two parts in our DFT code (106 atoms): 153 s on 60 vCPUs (AMD EPYC)."]}